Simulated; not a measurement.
{"subject": "A step of wet etching: the Ge–Ge bond of Ge(GeH₃)F₂–GeH₃, attacked in water by F⁻, with 3 further water molecules", "context": "The cluster is a free molecule that stands for one site of germanium, with no lattice to hold it. The etchant is met in ammonium fluoride and buffered HF. Clusters and etchants are crossed systematically, so this needn't be a workable etch, and one step's rate isn't a film's etch rate.", "cluster_smiles": "[F][Ge:1]([F])([GeH3])[GeH3:2]", "etchant_smiles": "[F-:3]", "numbered_atoms": "1 is the centre, 2 leaves it, and 3 or an atom like it attacks. Protons on N, O, S and halogens are free to move, so the names are of the starting forms.", "total_charge": -1, "method": {"search": "A learned potential (OrbMol-v2), with a correction for the solvent that we fitted to DFT, searched at random for the complexes, intermediates and saddles, with protons passing directly or by way of the other molecules. It kept only paths on which the named etchant breaks the named bond, though a water may bind the centre too, and which leave the cluster's other bonds whole. So an attack by another of the molecules, on another bond or on a capping group may be faster. Most of that search ran on a quicker network that we taught to copy the potential, which then refined the lowest. All structures are closed shells, so no path by way of radicals, or of the solid's own electrons and holes, was searched.", "structures_and_vibrations": "B3LYP-D4 in PySCF, in a C-PCM continuum of water with SMD's radii (but at least 2 Å for metals), then converged the lowest candidates, followed each saddle downhill to both its ends by relaxations in short steps, and gave the vibrations, by differences of its forces. Its basis is def2-SVP on H to F, and def2-TZVP on heavier atoms without the main groups' f functions, with diffuse functions on N, chalcogens and halogens. Every structure, vibration and energy here is from DFT or beyond. ", "energies": "Final energies are single points by PySCF, in the def2-TZVPD basis with density fitting, in SMD's continuum of water at 25 °C, with SMD18's radii for Br and I and at least 2 Å for each metal. Elements past Kr have def2's scalar-relativistic core potentials, and there is no other relativity, no spin–orbit coupling and no counterpoise correction. The second continuum is C-PCM, with 1.2 times the van der Waals radii (1.32 Å for H, and at least 2.4 Å for metals) and no surface tensions. The values in a vacuum are on the same structures. There most ions with two or more negative charges don't bind their last electrons, which only the basis holds in. CCSD(T) is a composite estimate of its basis limit in a vacuum, with ωB97M-V's solvation energy added: Hartree–Fock in quadruple zeta, MP2's correlation extrapolated from triple and quadruple zeta (both by PySCF), and Psi4's DLPNO-CCSD(T) less its local MP2 in triple zeta, with its normal cut-offs, but for a tight one on pairs and looser ones on triples. The bases are jun-cc-pV(n+d)Z for H, B to F and Al to Cl, cc-pwCVnZ for the d block, and aug-cc-pwCVnZ less its highest diffuse shell for the heavier p block, with core potentials from Cu on. The d block's outer cores and the heavier p block's d shells are correlated, and other cores are frozen. On 14 small reactions of ours, the local approximation was 0.014 eV (0.6% of their mean size) from canonical CCSD(T) on average, and at most 0.04 eV (3%), and bound every complex a little too weakly.", "charges_and_bond_orders": "Charges, Wiberg's bond orders (both in intrinsic atomic orbitals) and frontier levels are ωB97M-V's in SMD. Atoms are numbered by their lines in that point's own structure, and angles are in degrees.", "free_energies": "A free energy adds to each method's energy the zero-point and thermal terms of a rigid rotor and harmonic oscillator, with Grimme's free-rotor entropy for soft modes, at 1 mol/L. Each state is the lowest arrangement that was found for it, with no symmetry number or entropy of conformers, so values are for one bond. Changes of conformer and of hydrogen bonds, the moves of protons away from an intermediate's centre or within the reactants' and products' complexes, and a metal's uptake of water are all taken to be fast.", "barriers_and_rates": "The barrier is the largest rise in free energy along the path, from the separate reactants, their complex, or any intermediate that is reached before that rise's top. B3LYP-D4, with estimated thermal terms, judges which minima off the path are so reached. But where such a minimum seemed deep enough to raise the barrier, and its way in lay within about 30 kJ/mol of that top, ωB97M-V at 25 °C settles it for all methods. Every method's barrier is along the path that is lowest by ωB97M-V, which needn't be its own lowest. Rates are Eyring's, with no tunnelling or recrossing. The continuum is that of pure water at 25 °C at every temperature, which is a rough stand-in for a hot or concentrated bath, and its own entropy is counted in the energy. Bringing molecules together costs a gas's entropy here, so a barrier from the separate reactants probably grows too fast with temperature, by roughly 15 kJ/mol in 100 K, and these rates give no reliable activation energy."}, "known_errors": "These calculations missed their check against measurements, in every method. On 31 measured rates of molecules in water, ωB97M-V's barriers are 13 kJ/mol (17%) off on average, which is over a hundredfold in rate. It orders 49 of 53 clearly different pairs of molecules' rates rightly, but its differences are about as far off as the measured ones are large. Against 19 etch rates of Si, Ge and their compounds, each taken as one site's barrier, it's 27 kJ/mol (30%) off, and orders only 16 of 21 clear pairs rightly, so it doesn't predict selectivities. Its 22 activation energies are 30 kJ/mol (51%) too low on average. No molecule tested an oxidation, fluoride's attack on Si, or any bond of Si or Ge but Si–O, and nothing tested HfO₂, ZrO₂, a low-k film or any III–V compound but AlN. For bonds of Ge, ωB97M-V rightly makes SiGe slower than Si in TMAH, but with a barrier 40 kJ/mol (46%) too high. That of Ge in H₂O₂ is 57 (83%) too high, which wrongly makes it slower than Si there, though it really etches far faster. In our own tests, three new searches in place of the one, with an earlier and less thorough way of following them up, moved 102 barriers by 4 kJ/mol (6%) on average, 13 of them by over 10, and by at most 26. Converging and vibrating the structures again in a triple-zeta basis on every atom moved 21 smaller cases' barriers by 1.2 kJ/mol (1.4%) on average, and by at most 4. The forces leave out the grid's response. Adding it, on a finer grid, moved 34 structures' free energies by 0.3 kJ/mol on average (0.4% of a typical barrier), and by at most 3.", "separate_reactants": {"about": "The zero of every level is the cluster alone at 1 mol/L, and the etchant together with its waters at 1 mol/L, each in the continuum.", "cluster": {"centre": "Ge2", "centre's_charge": 1.03, "centre's_neighbours": [{"atoms": "Ge2–Ge5", "group": "GeH₃, which leaves", "length_ang": 2.455, "bond_order": 0.93, "charge": 0.29}, {"atoms": "Ge2–F1", "group": "F", "length_ang": 1.807, "bond_order": 0.6, "charge": -0.6, "hydrogen_bonds_accepted": 0, "angle_from_the_leaving_atom": 106}, {"atoms": "Ge2–F3", "group": "F", "length_ang": 1.807, "bond_order": 0.6, "charge": -0.6, "hydrogen_bonds_accepted": 0, "angle_from_the_leaving_atom": 107}, {"atoms": "Ge2–Ge4", "group": "GeH₃", "length_ang": 2.455, "bond_order": 0.93, "charge": 0.29, "angle_from_the_leaving_atom": 129}], "highest_filled_eV": -9.364, "lowest_empty_eV": 0.844}, "etchant_with_its_waters": {"molecules": "F⁻ + 3 H₂O", "highest_filled_eV": -11.043, "imaginary_modes_counted_as_real_per_cm": ["44i"]}}, "mechanism": "associative: the centre takes a new group, and the bond breaks afterwards", "lowest_path_found": [{"point": "the reactants' complex", "molecules": "Ge₃H₆F₂ + F⁻ + 3 H₂O", "free_energy_at_25_C_kJ_per_mol": {"ωB97M-V": 29.7, "PBE0-D3(BJ)": 33.3, "r²SCAN-D4": 27.5, "LC-ωPBE-D3(BJ)": 34.6, "ωB97M-V in C-PCM": 24.9}, "energy_without_thermal_terms_by_ωB97M-V_kJ_per_mol": -37.9, "centre": "Ge2", "centre's_charge": 0.99, "centre's_neighbours": [{"atoms": "Ge2–Ge5", "group": "GeH₃, which leaves", "length_ang": 2.447, "bond_order": 0.93, "charge": 0.29}, {"atoms": "Ge2–F1", "group": "F", "length_ang": 1.818, "bond_order": 0.58, "charge": -0.58, "hydrogen_bonds_accepted": 1, "angle_from_the_leaving_atom": 110}, {"atoms": "Ge2–F3", "group": "F", "length_ang": 1.845, "bond_order": 0.54, "charge": -0.63, "hydrogen_bonds_accepted": 0, "angle_from_the_leaving_atom": 101}, {"atoms": "Ge2–Ge4", "group": "GeH₃", "length_ang": 2.446, "bond_order": 0.93, "charge": 0.3, "angle_from_the_leaving_atom": 133}]}, {"point": "held point 1", "what": "No lower saddle was found for this part, in which Ge2–F6 forms. In its place this is the structure relaxed with Ge2–F6 held apart, from which DFT falls to the bonded side when it's let go.", "force_left_on_that_bond_eV_per_ang": 0.06, "free_energy_at_25_C_kJ_per_mol": {"ωB97M-V": 32.5, "PBE0-D3(BJ)": 36.2, "r²SCAN-D4": 30.9, "LC-ωPBE-D3(BJ)": 36.1, "ωB97M-V in C-PCM": 36.7}, "energy_without_thermal_terms_by_ωB97M-V_kJ_per_mol": -31.7, "centre": "Ge2", "centre's_charge": 1.0, "centre's_neighbours": [{"atoms": "Ge2–Ge5", "group": "GeH₃, which leaves", "length_ang": 2.456, "bond_order": 0.93, "charge": 0.3}, {"atoms": "Ge2–F1", "group": "F", "length_ang": 1.822, "bond_order": 0.58, "charge": -0.59, "hydrogen_bonds_accepted": 1, "angle_from_the_leaving_atom": 105}, {"atoms": "Ge2–F3", "group": "F", "length_ang": 1.813, "bond_order": 0.6, "charge": -0.6, "hydrogen_bonds_accepted": 0, "angle_from_the_leaving_atom": 105}, {"atoms": "Ge2–Ge4", "group": "GeH₃", "length_ang": 2.456, "bond_order": 0.93, "charge": 0.3, "angle_from_the_leaving_atom": 136}, {"atoms": "Ge2–F6", "group": "F", "length_ang": 3.368, "bond_order": 0, "charge": -0.69, "hydrogen_bonds_accepted": 3, "angle_from_the_leaving_atom": 67}]}, {"point": "intermediate 1", "what": "an adduct", "molecules": "Ge₃H₆F₃⁻ + 3 H₂O", "free_energy_at_25_C_kJ_per_mol": {"ωB97M-V": 11.4, "PBE0-D3(BJ)": 20.7, "r²SCAN-D4": 8.4, "LC-ωPBE-D3(BJ)": 20.9, "ωB97M-V in C-PCM": 1.9}, "energy_without_thermal_terms_by_ωB97M-V_kJ_per_mol": -60.9, "centre": "Ge2", "centre's_charge": 1.02, "centre's_neighbours": [{"atoms": "Ge2–Ge5", "group": "GeH₃, which leaves", "length_ang": 2.448, "bond_order": 0.93, "charge": 0.26}, {"atoms": "Ge2–F1", "group": "F", "length_ang": 1.837, "bond_order": 0.55, "charge": -0.57, "hydrogen_bonds_accepted": 1, "angle_from_the_leaving_atom": 117}, {"atoms": "Ge2–F3", "group": "F", "length_ang": 1.967, "bond_order": 0.4, "charge": -0.66, "hydrogen_bonds_accepted": 1, "angle_from_the_leaving_atom": 91}, {"atoms": "Ge2–Ge4", "group": "GeH₃", "length_ang": 2.441, "bond_order": 0.94, "charge": 0.28, "angle_from_the_leaving_atom": 132}, {"atoms": "Ge2–F6", "group": "F", "length_ang": 1.966, "bond_order": 0.4, "charge": -0.66, "hydrogen_bonds_accepted": 1, "angle_from_the_leaving_atom": 91}], "imaginary_modes_counted_as_real_per_cm": ["24i"]}, {"point": "saddle 1", "what": "Between the two ends of its descents, Ge2–O8 forms.", "unstable_mode_per_cm": "50i", "that_mode_mostly_changes": ["Ge2–O8"], "free_energy_at_25_C_kJ_per_mol": {"ωB97M-V": 64.8, "PBE0-D3(BJ)": 72.4, "r²SCAN-D4": 56.2, "LC-ωPBE-D3(BJ)": 79.5, "ωB97M-V in C-PCM": 44.2}, "energy_without_thermal_terms_by_ωB97M-V_kJ_per_mol": -6.7, "centre": "Ge2", "centre's_charge": 1.12, "centre's_neighbours": [{"atoms": "Ge2–Ge5", "group": "GeH₃, which leaves", "length_ang": 2.48, "bond_order": 0.87, "charge": 0.21}, {"atoms": "Ge2–F1", "group": "F", "length_ang": 1.892, "bond_order": 0.47, "charge": -0.6, "hydrogen_bonds_accepted": 1, "angle_from_the_leaving_atom": 149}, {"atoms": "Ge2–F3", "group": "F", "length_ang": 1.961, "bond_order": 0.4, "charge": -0.63, "hydrogen_bonds_accepted": 1, "angle_from_the_leaving_atom": 84}, {"atoms": "Ge2–Ge4", "group": "GeH₃", "length_ang": 2.502, "bond_order": 0.85, "charge": 0.15, "angle_from_the_leaving_atom": 106}, {"atoms": "Ge2–F6", "group": "F", "length_ang": 1.831, "bond_order": 0.55, "charge": -0.62, "hydrogen_bonds_accepted": 0, "angle_from_the_leaving_atom": 107}, {"atoms": "Ge2–O8", "group": "OH₂", "length_ang": 2.848, "bond_order": 0.09, "charge": -0.81, "hydrogen_bonds_accepted": 0, "angle_from_the_leaving_atom": 76}]}, {"point": "intermediate 2", "what": "an adduct", "molecules": "Ge₃H₈OF₃⁻ + 2 H₂O", "free_energy_at_25_C_kJ_per_mol": {"ωB97M-V": 60.4, "PBE0-D3(BJ)": 68.0, "r²SCAN-D4": 50.5, "LC-ωPBE-D3(BJ)": 75.1, "ωB97M-V in C-PCM": 37.8}, "energy_without_thermal_terms_by_ωB97M-V_kJ_per_mol": -11.3, "centre": "Ge2", "centre's_charge": 1.12, "centre's_neighbours": [{"atoms": "Ge2–Ge5", "group": "GeH₃, which leaves", "length_ang": 2.492, "bond_order": 0.85, "charge": 0.17}, {"atoms": "Ge2–F1", "group": "F", "length_ang": 1.932, "bond_order": 0.42, "charge": -0.62, "hydrogen_bonds_accepted": 1, "angle_from_the_leaving_atom": 163}, {"atoms": "Ge2–F3", "group": "F", "length_ang": 1.934, "bond_order": 0.42, "charge": -0.62, "hydrogen_bonds_accepted": 1, "angle_from_the_leaving_atom": 86}, {"atoms": "Ge2–Ge4", "group": "GeH₃", "length_ang": 2.493, "bond_order": 0.85, "charge": 0.17, "angle_from_the_leaving_atom": 106}, {"atoms": "Ge2–F6", "group": "F", "length_ang": 1.858, "bond_order": 0.51, "charge": -0.64, "hydrogen_bonds_accepted": 0, "angle_from_the_leaving_atom": 99}, {"atoms": "Ge2–O8", "group": "OH₂", "length_ang": 2.355, "bond_order": 0.24, "charge": -0.74, "hydrogen_bonds_accepted": 0, "angle_from_the_leaving_atom": 86}]}, {"point": "saddle 2", "what": "Between the two ends of its descents, Ge2–Ge5 breaks.", "unstable_mode_per_cm": "68i", "that_mode_mostly_changes": ["Ge2–Ge5"], "free_energy_at_25_C_kJ_per_mol": {"ωB97M-V": 124.6, "PBE0-D3(BJ)": 132.5, "r²SCAN-D4": 117.2, "LC-ωPBE-D3(BJ)": 148.3, "ωB97M-V in C-PCM": 110.6}, "energy_without_thermal_terms_by_ωB97M-V_kJ_per_mol": 55.6, "centre": "Ge2", "centre's_charge": 1.4, "centre's_neighbours": [{"atoms": "Ge2–Ge5", "group": "GeH₃, which leaves", "length_ang": 3.363, "bond_order": 0.17, "charge": -0.36}, {"atoms": "Ge2–F1", "group": "F", "length_ang": 1.845, "bond_order": 0.52, "charge": -0.64, "hydrogen_bonds_accepted": 0, "angle_from_the_leaving_atom": 83}, {"atoms": "Ge2–F3", "group": "F", "length_ang": 1.793, "bond_order": 0.59, "charge": -0.58, "hydrogen_bonds_accepted": 0, "angle_from_the_leaving_atom": 75}, {"atoms": "Ge2–Ge4", "group": "GeH₃", "length_ang": 2.441, "bond_order": 0.9, "charge": 0.29, "angle_from_the_leaving_atom": 78}, {"atoms": "Ge2–F6", "group": "F", "length_ang": 1.809, "bond_order": 0.56, "charge": -0.61, "hydrogen_bonds_accepted": 0, "angle_from_the_leaving_atom": 171}, {"atoms": "Ge2–O9", "group": "OH₂", "length_ang": 2.187, "bond_order": 0.3, "charge": -0.73, "hydrogen_bonds_accepted": 0, "angle_from_the_leaving_atom": 101}]}, {"point": "intermediate 3", "what": "an intermediate with the bond broken and a new group on the centre", "molecules": "Ge₂H₅OF₃ + GeH₃⁻ + 2 H₂O", "free_energy_at_25_C_kJ_per_mol": {"ωB97M-V": 110.7, "PBE0-D3(BJ)": 118.1, "r²SCAN-D4": 103.0, "LC-ωPBE-D3(BJ)": 134.6, "ωB97M-V in C-PCM": 94.8}, "energy_without_thermal_terms_by_ωB97M-V_kJ_per_mol": 42.2, "centre": "Ge2", "centre's_charge": 1.45, "centre's_neighbours": [{"atoms": "Ge2–Ge5", "group": "GeH₃, which leaves", "length_ang": 4.465, "bond_order": 0, "charge": -0.37}, {"atoms": "Ge2–F1", "group": "F", "length_ang": 1.85, "bond_order": 0.52, "charge": -0.64, "hydrogen_bonds_accepted": 0, "angle_from_the_leaving_atom": 142}, {"atoms": "Ge2–F3", "group": "F", "length_ang": 1.786, "bond_order": 0.61, "charge": -0.59, "hydrogen_bonds_accepted": 0, "angle_from_the_leaving_atom": 126}, {"atoms": "Ge2–Ge4", "group": "GeH₃", "length_ang": 2.446, "bond_order": 0.9, "charge": 0.3, "angle_from_the_leaving_atom": 72}, {"atoms": "Ge2–F6", "group": "F", "length_ang": 1.802, "bond_order": 0.58, "charge": -0.57, "hydrogen_bonds_accepted": 1, "angle_from_the_leaving_atom": 70}, {"atoms": "Ge2–O9", "group": "OH₂", "length_ang": 2.087, "bond_order": 0.38, "charge": -0.71, "hydrogen_bonds_accepted": 0, "angle_from_the_leaving_atom": 44}]}, {"point": "saddle 3", "what": "Between the two ends of its descents, H20 moves from O9 to Ge5.", "unstable_mode_per_cm": "1244i", "that_mode_mostly_changes": ["O9–H20", "Ge5–H20"], "free_energy_at_25_C_kJ_per_mol": {"ωB97M-V": 114.2, "PBE0-D3(BJ)": 116.4, "r²SCAN-D4": 95.3, "LC-ωPBE-D3(BJ)": 127.7, "ωB97M-V in C-PCM": 96.9}, "energy_without_thermal_terms_by_ωB97M-V_kJ_per_mol": 62.2, "centre": "Ge2", "centre's_charge": 1.46, "centre's_neighbours": [{"atoms": "Ge2–Ge5", "group": "GeH₃, which leaves", "length_ang": 4.264, "bond_order": 0, "charge": -0.14}, {"atoms": "Ge2–F1", "group": "F", "length_ang": 1.876, "bond_order": 0.49, "charge": -0.65, "hydrogen_bonds_accepted": 0, "angle_from_the_leaving_atom": 142}, {"atoms": "Ge2–F3", "group": "F", "length_ang": 1.817, "bond_order": 0.56, "charge": -0.58, "hydrogen_bonds_accepted": 1, "angle_from_the_leaving_atom": 129}, {"atoms": "Ge2–Ge4", "group": "GeH₃", "length_ang": 2.441, "bond_order": 0.9, "charge": 0.26, "angle_from_the_leaving_atom": 79}, {"atoms": "Ge2–F6", "group": "F", "length_ang": 1.794, "bond_order": 0.6, "charge": -0.59, "hydrogen_bonds_accepted": 0, "angle_from_the_leaving_atom": 68}, {"atoms": "Ge2–O9", "group": "OH₂", "length_ang": 1.969, "bond_order": 0.48, "charge": -0.79, "hydrogen_bonds_accepted": 0, "angle_from_the_leaving_atom": 42}], "other_changing_bonds": [{"atoms": "Ge5–H20", "length_ang": 1.866, "bond_order": 0.53}, {"atoms": "O9–H20", "length_ang": 1.237, "bond_order": 0.4}], "other_imaginary_modes_counted_as_real_per_cm": ["17i"]}, {"point": "the products' complex", "molecules": "Ge₂H₄OF₃⁻ + GeH₄ + 2 H₂O", "free_energy_at_25_C_kJ_per_mol": {"ωB97M-V": -10.7, "PBE0-D3(BJ)": 8.1, "r²SCAN-D4": -11.0, "LC-ωPBE-D3(BJ)": -4.0, "ωB97M-V in C-PCM": -25.1}, "energy_without_thermal_terms_by_ωB97M-V_kJ_per_mol": -70.3, "centre": "Ge2", "centre's_charge": 1.45, "centre's_neighbours": [{"atoms": "Ge2–Ge5", "group": "GeH₄, which leaves", "length_ang": 4.257, "bond_order": 0, "charge": 0.38}, {"atoms": "Ge2–F1", "group": "F", "length_ang": 1.893, "bond_order": 0.46, "charge": -0.67, "hydrogen_bonds_accepted": 0}, {"atoms": "Ge2–F3", "group": "F", "length_ang": 1.803, "bond_order": 0.58, "charge": -0.6, "hydrogen_bonds_accepted": 0}, {"atoms": "Ge2–Ge4", "group": "GeH₃", "length_ang": 2.435, "bond_order": 0.9, "charge": 0.25}, {"atoms": "Ge2–F6", "group": "F", "length_ang": 1.919, "bond_order": 0.42, "charge": -0.64, "hydrogen_bonds_accepted": 1}, {"atoms": "Ge2–O9", "group": "OH", "length_ang": 1.817, "bond_order": 0.71, "charge": -0.84, "hydrogen_bonds_accepted": 1}], "imaginary_modes_counted_as_real_per_cm": ["16i"]}], "barrier": {"at_25_C_kJ_per_mol": {"ωB97M-V": 124.6, "PBE0-D3(BJ)": 132.5, "r²SCAN-D4": 117.2, "LC-ωPBE-D3(BJ)": 148.3, "ωB97M-V in C-PCM": 110.6}, "range_over_the_methods_kJ_per_mol": 37.7, "that_range_as_percent_of_ωB97M-V's_barrier": 30, "by_ωB97M-V_it_runs": "from the separate reactants to saddle 2", "its_parts_by_ωB97M-V_kJ_per_mol": {"energy_in_a_vacuum": 26.0, "the_continuum": 29.6, "zero_point_energy": 7.8, "thermal_enthalpy": -2.6, "minus_T_times_entropy": 63.8}, "the_same_rise_by_the_structures'_B3LYP-D4_kJ_per_mol": 155.6}, "rates": [{"celsius": 25, "barrier_by_ωB97M-V_kJ_per_mol": 124.6, "log10_of_the_rate_per_second_with_1_mol_per_L_of_etchant": {"ωB97M-V": -9.0, "PBE0-D3(BJ)": -10.4, "r²SCAN-D4": -7.7, "LC-ωPBE-D3(BJ)": -13.2, "ωB97M-V in C-PCM": -6.6}, "log10_of_the_dilute_rate_constant_from_the_separate_reactants_by_ωB97M-V_L_per_mol_s": -9.0}, {"celsius": 80, "barrier_by_ωB97M-V_kJ_per_mol": 135.8, "log10_of_the_rate_per_second_with_1_mol_per_L_of_etchant": {"ωB97M-V": -7.2, "PBE0-D3(BJ)": -8.4, "r²SCAN-D4": -6.1, "LC-ωPBE-D3(BJ)": -10.7, "ωB97M-V in C-PCM": -5.1}}], "net_reaction": {"about": "That bond's reaction with the neutral reagent, between separate molecules in the continuum with no explicit water, each at 1 mol/L but for water, which is pure. Against eight measured equilibria, ωB97M-V's net reactions are 28 kJ/mol (109%) too favourable for the four in which HF replaces a borate's OH, and 6 (47%) off on average for the rest. Against the NBS tables (Wagman et al., J. Phys. Chem. Ref. Data 11, Suppl. 2, 1982), ωB97M-V in SMD hydrates a lone HF 14 kJ/mol (43%) too weakly, and a water 4 kJ/mol (16%) too strongly, which by itself makes the side with HF too high.", "smiles": "F + [F][Ge]([F])([GeH3])[GeH3] >> [F][Ge]([F])([F])[GeH3] + [GeH4]", "free_energy_at_25_C_kJ_per_mol": {"ωB97M-V": -44.2, "PBE0-D3(BJ)": -29.9, "r²SCAN-D4": -44.1, "LC-ωPBE-D3(BJ)": -38.8, "CCSD(T)": -35.2, "ωB97M-V in C-PCM": -40.9}, "energy_without_thermal_terms_by_ωB97M-V_kJ_per_mol": -35.2}, "other_saddles_or_held_points": {"about": "These are the structures' own B3LYP-D4 energies, with no thermal terms, above the reactants' complex. None is on the paths above.", "list": [{"between": ["intermediate 1", "an intermediate with the bond broken and a new group on the centre"], "is_a_saddle": true, "energy_kJ_per_mol": 127.1, "changing_bonds_ang": ["Ge–Ge 3.80"]}, {"between": ["intermediate 1", "an intermediate with the bond broken and a new group on the centre"], "is_a_saddle": true, "energy_kJ_per_mol": 128.7, "changing_bonds_ang": ["Ge–Ge 3.41", "O–H 1.07", "O–H 1.41"]}, {"between": ["the products' complex", "an intermediate with the bond broken and a new group on the centre"], "is_a_saddle": true, "energy_kJ_per_mol": 129.7, "changing_bonds_ang": ["O–H 1.03", "O–H 1.22", "O–H 1.20"]}, {"between": ["intermediate 3", "an intermediate with the bond broken and a new group on the centre"], "is_a_saddle": true, "energy_kJ_per_mol": 135.4, "changing_bonds_ang": ["Ge–O 3.28"]}]}, "starts_in_the_search": 7512, "doubts": ["Some of these results are doubtful; see the notes after them."], "series": ["Ge–GeH₃, with F or GeH₃ on the centre, in which what changes is the number of GeH₃ groups on the centre", "Ge(GeH₃)–GeH₃, with H or F on the centre, in which what changes is the number of F groups on the centre", "Ge(GeH₃)–GeH₃, with OH or F on the centre, in which what changes is the number of F groups on the centre", "MF₂ with two M′H₃ groups, one of which leaves, in which what changes is the elements M and M′", "Ge(GeH₃)F₂–GeH₃ with each etchant"], "structures_ang": {"the separate cluster": ["F -1.348 -1.627 0.920", "Ge -0.635 -0.184 0.097", "F -2.189 0.603 -0.383", "Ge 0.339 1.225 1.854", "Ge 0.407 -1.009 -1.967", "H 1.522 0.460 2.466", "H 0.814 2.527 1.192", "H -0.747 1.502 2.905", "H 0.814 0.211 -2.806", "H 1.641 -1.832 -1.566", "H -0.620 -1.877 -2.711"], "the reactants' complex": ["F 0.936 0.417 -1.943", "Ge 1.640 -0.232 -0.398", "F 3.266 0.584 -0.705", "Ge 2.219 -2.589 -0.701", "Ge 0.811 1.064 1.505", "F -2.664 0.319 -0.381", "O -0.682 -1.285 -0.329", "O -3.092 1.535 1.869", "O -1.443 1.940 -2.039", "H 3.750 -2.735 -0.676", "H 1.586 -3.395 0.445", "H 1.655 -3.049 -2.055", "H 0.098 0.114 2.479", "H -0.163 2.130 0.980", "H 2.013 1.734 2.194", "H -0.770 -1.803 0.485", "H -1.469 -0.654 -0.327", "H -2.915 1.069 1.004", "H -2.252 1.965 2.085", "H -1.953 1.357 -1.417", "H -0.569 1.513 -2.076"], "held point 1": ["F 0.835 1.598 2.019", "Ge -0.441 0.347 1.662", "F -1.436 0.637 3.150", "Ge 0.664 -1.798 2.120", "Ge -1.763 1.311 -0.170", "F 0.889 -0.282 -1.367", "O -0.674 -2.332 -1.123", "O 2.711 1.112 -0.141", "O 0.099 0.920 -3.520", "H 1.287 -1.642 3.519", "H 1.745 -2.062 1.067", "H -0.405 -2.899 2.125", "H -2.298 0.192 -1.071", "H -0.863 2.283 -0.943", "H -2.927 2.068 0.497", "H -1.500 -1.969 -0.771", "H -0.073 -1.540 -1.201", "H 2.020 0.572 -0.614", "H 2.254 1.419 0.660", "H 0.398 0.467 -2.682", "H -0.522 1.597 -3.215"], "intermediate 1": ["F -0.385 -0.291 -1.487", "Ge 0.984 -0.260 -0.261", "F 0.445 -2.114 0.113", "Ge 3.090 -0.946 -1.288", "Ge 0.414 0.432 2.017", "F 1.199 1.610 -0.828", "O -1.149 2.932 -0.338", "O -2.160 -2.118 0.948", "O -2.729 0.446 -0.370", "H 3.633 -2.207 -0.591", "H 4.124 0.189 -1.179", "H 2.833 -1.257 -2.775", "H 0.748 -0.714 2.991", "H 1.246 1.674 2.389", "H -1.081 0.772 2.131", "H -1.779 2.188 -0.293", "H -1.223 -2.166 0.655", "H -2.475 -1.269 0.583", "H -3.484 0.439 -0.978", "H -0.288 2.500 -0.529", "H -1.961 0.159 -0.910"], "saddle 1": ["F -0.904 -0.195 -1.709", "Ge 0.250 0.932 -0.720", "F -1.483 1.765 -0.333", "Ge 2.132 -0.568 -1.402", "Ge 0.914 1.916 1.458", "F 0.511 2.214 -2.001", "O -2.849 0.235 1.365", "O -0.384 -1.097 1.175", "O -0.923 -2.813 -1.039", "H 2.243 -1.826 -0.508", "H 3.483 0.184 -1.274", "H 2.023 -1.061 -2.867", "H 2.216 1.243 1.953", "H -0.167 1.743 2.545", "H 1.193 3.431 1.302", "H -2.976 0.714 2.198", "H -2.427 0.887 0.755", "H -0.542 -1.829 0.544", "H -1.278 -0.732 1.358", "H -0.921 -1.914 -1.433", "H -0.111 -3.228 -1.368"], "intermediate 2": ["F -0.791 -0.325 -1.933", "Ge 0.176 0.780 -0.677", "F -1.630 1.362 -0.301", "Ge 2.182 -0.547 -1.333", "Ge 0.832 2.082 1.344", "F 0.328 2.119 -1.955", "O -2.688 0.131 1.799", "O -0.329 -0.958 0.830", "O -1.068 -2.831 -1.078", "H 2.045 -2.056 -1.017", "H 3.455 -0.052 -0.597", "H 2.474 -0.433 -2.851", "H 0.859 3.607 1.063", "H 2.254 1.692 1.824", "H -0.121 1.865 2.544", "H -2.538 0.660 2.597", "H -2.426 0.719 1.051", "H -0.568 -1.759 0.308", "H -1.148 -0.713 1.321", "H -0.986 -1.981 -1.570", "H -0.312 -3.363 -1.371"], "saddle 2": ["F -3.044 -0.154 -0.539", "Ge -1.406 0.576 -0.108", "F -1.903 0.698 1.610", "Ge -0.045 -0.466 -1.847", "Ge -0.837 -2.475 1.188", "F -1.939 2.221 -0.639", "O 1.601 2.836 -1.427", "O 1.740 -0.302 1.792", "O 0.319 1.676 0.667", "H -0.744 -1.782 -2.214", "H 0.010 0.492 -3.058", "H 1.353 -0.695 -1.266", "H -2.283 -2.912 0.692", "H -0.101 -3.818 0.741", "H -1.052 -2.897 2.712", "H 2.551 2.641 -1.451", "H 1.250 2.432 -2.238", "H 0.997 -0.921 1.579", "H 1.765 -0.275 2.761", "H 0.935 1.038 1.120", "H 0.835 2.086 -0.077"], "intermediate 3": ["F 0.752 3.627 0.570", "Ge -0.070 2.071 0.001", "F -0.248 2.769 -1.632", "Ge -1.743 1.934 1.781", "Ge -0.575 -2.224 1.113", "F 1.534 1.250 0.042", "O 0.782 -0.584 -2.893", "O 2.432 -1.262 -0.795", "O -0.776 0.347 -0.938", "H -2.912 1.091 1.264", "H -1.027 1.266 2.960", "H -2.151 3.377 2.103", "H -1.381 -3.602 1.179", "H 0.847 -2.932 0.849", "H -0.358 -2.110 2.692", "H 0.394 -1.351 -3.341", "H 1.441 -0.958 -2.256", "H 1.914 -1.898 -0.265", "H 2.191 -0.395 -0.412", "H -0.808 -0.444 -0.300", "H -0.238 0.027 -1.723"], "saddle 3": ["F -1.159 3.052 0.932", "Ge -0.983 1.248 0.449", "F -1.748 1.706 -1.135", "Ge 1.435 1.230 0.779", "Ge -0.435 -2.642 2.106", "F -2.222 0.880 1.693", "O 0.558 -1.042 -2.147", "O 0.117 1.475 -3.180", "O -1.238 -0.623 -0.108", "H 1.717 1.767 2.191", "H 1.945 -0.208 0.617", "H 2.046 2.159 -0.282", "H 0.655 -3.731 1.763", "H 0.215 -2.027 3.407", "H -1.525 -3.568 2.775", "H 0.505 -0.147 -2.562", "H -0.619 -0.833 -0.858", "H 0.835 2.100 -2.996", "H -0.578 1.694 -2.528", "H -0.934 -1.436 0.772", "H 1.413 -1.053 -1.689"], "the products' complex": ["F 2.487 1.631 -0.466", "Ge 1.305 1.088 0.909", "F 2.015 2.381 1.947", "Ge 2.116 -1.202 1.076", "Ge -0.315 -1.058 -2.390", "F 0.052 0.784 2.330", "O -2.208 -0.687 1.944", "O -2.716 1.030 -0.244", "O -0.083 1.763 -0.049", "H 2.759 -1.356 2.465", "H 0.911 -2.145 0.949", "H 3.148 -1.484 -0.026", "H -1.053 0.180 -2.929", "H -0.327 -2.162 -3.465", "H 1.138 -0.688 -2.056", "H -1.022 -1.569 -1.126", "H -1.368 -0.229 2.157", "H -2.529 -0.184 1.164", "H -2.793 0.546 -1.080", "H 0.247 2.070 -0.909", "H -1.765 1.295 -0.200"]}, "notes_on_the_results": {"doubts": ["The structures' own method gives a barrier 31 kJ/mol higher, so ωB97M-V's own saddle may lie elsewhere."]}, "run_times": ["search by a learned potential (OrbMol-v2) plus a model of solvation, 3 runs (10 to 21 atoms): 63 to 959 s each on 16 vCPUs (AMD EPYC, Intel Xeon).", "convergence of saddles, with the descents to their ends, by B3LYP-D4 in C-PCM water, in PySCF, 9 runs (21 atoms): 415 to 1,046 s each on 8 vCPUs (AMD EPYC).", "relaxation of the lowest candidates by B3LYP-D4 in C-PCM water, in PySCF, 5 runs (21 atoms): 372 to 512 s each on 8 vCPUs (AMD EPYC, Intel Xeon).", "vibrations by B3LYP-D4 in C-PCM water, in PySCF, 10 runs (11 to 21 atoms): 109 to 878 s each on 16 vCPUs (AMD EPYC, Intel Xeon).", "def2-TZVPD single points in PySCF, in four functionals in SMD water, and in ωB97M-V also in C-PCM and a vacuum, 18 runs (2 to 21 atoms): 11 to 882 s each on 4 vCPUs (AMD EPYC, Intel Xeon).", "relaxation of the lowest candidates by B3LYP-D4 in C-PCM water, in PySCF, 5 runs (2 to 11 atoms): 12 to 253 s each on 4 vCPUs (AMD EPYC, Intel Xeon).", "vibrations by B3LYP-D4 in C-PCM water, in PySCF, 4 runs (2 to 10 atoms): 7 to 146 s each on 4 vCPUs (AMD EPYC, Intel Xeon).", "search by a learned potential (OrbMol-v2) plus a model of solvation, 3 runs (2 to 8 atoms): 11 to 23 s each on 4 vCPUs (AMD EPYC)."]}